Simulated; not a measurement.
{"formula": "CoRh2", "space_group": "P-3m1", "property": "Bader charges", "method": {"name": "r²SCAN, with Bader's analysis of the density", "program": "our DFT code", "known_error": "In our tests on over 100 crystals, our DFT code's and VASP's mean charges of an element differed by 0.01 e in the median, and by about 0.3 e at most, in perchlorates, where our DFT code's match a calculation with all the electrons."}, "notes": ["Sites are numbered by element in the order of the structure's list, and are given only where an element's atoms differ by 0.05 e or more.", "A Bader charge is not an oxidation state: in a salt it's usually smaller, and in an alloy it also counts how the atoms share the space.", "Our own script averages the atoms' charges, and gives any maximum of the density on a bond between two like atoms of a non-metal or metalloid to those atoms.", "Electrons between the atoms, as in an electride, count as an atom's unless the density has a maximum there.", "The remaining notes are on the crystal's structure and ground state.", "r²SCAN puts the magnetic metals Cr, Fe and Co too low in energy beside many of their compounds, so one that has been made can seem unstable, most of all where that element is among its competing phases.", "r²SCAN can give a metal moments that are too large, or that the real one lacks, and can choose the wrong order."], "caution": "The crystal's structure or ground state is in some doubt; see the notes after the results.", "values": {"mean_charges_e": {"Co": 0.16, "Rh": -0.08}, "charges_of_unlike_sites_e": {"Rh1": -0.16, "Rh2": 0.0}, "mean_basin_volumes_Å3": {"Co": 11.3, "Rh": 13.8}}, "structure": {"cell": {"a": 2.652, "c": 12.775}, "sites": [["Co", "2d", "1/3", "2/3", 0.0759], ["Rh", "2c", 0, 0, 0.2388], ["Rh", "2d", "1/3", "2/3", 0.586]], "relaxed_in": "r²SCAN", "starting_structure": "a calculated one from the Alexandria database"}, "ground_state": {"method": "r²SCAN", "program": "our DFT code", "energy_above_hull_meV_per_atom": 67, "magnetic_order": "antiferromagnetic", "kind_of_order_is_decided_in_this_method": false}, "notes_on_the_results": {"notes": ["The remaining notes are on the crystal's structure and ground state.", "The magnetic order is undecided, since the lowest states are too close to rank with confidence."]}, "run_times": {"this_property": ["Our DFT code, r²SCAN single point with Bader charges (12 atoms, 722 k-points, spin-polarised): 29 s on 16 vCPUs (Intel Xeon)."]}}